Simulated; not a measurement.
{"step": "MoO(acac)* → MoO* + acac*", "abbreviations": {"acac": "acetylacetonate, C5H7O2"}, "face": "Mo(110)", "about": "Part of a network of reactions for the thermal atomic layer deposition of Mo on itself. The slab was cut from the crystal at rev-vdW-DF2's lattice (a = 3.149 Å), and is 6.7 Å thick, with its lowest 50% of atoms held. In rev-vdW-DF2's tests of this slab with Cl, CO and an adatom, a finer k-mesh than the energies' moved an energy of adsorption by up to 0.03 eV (1.5%), a wider cell (where the site was the same) by 0.02 eV (0.8%), and more held layers by 0.02 eV (0.9%), where the percentages are of those energies' mean size. ", "method": "Plane-wave PAW DFT in our DFT code. rev-vdW-DF2 made the structures and vibrations, from starts that learned potentials proposed, and r²SCAN+rVV10, optB88-vdW and RPBE are single points on those structures. optB88-vdW is close kin to rev-vdW-DF2, so their agreement shows little, and RPBE has no dispersion, so it binds large fragments too weakly. A star marks what is adsorbed. Each fragment is alone in its cell on a clean face, where a film that grows is crowded and rough. Energies are electronic, with no zero-point energy unless they say so. The slab is Mo64, with its lowest 32 atoms held, in a cell of 1.12 nm² by 25 Å, with a dipole correction. Its k-mesh is 2×2 shifted for structures and 3×3 for energies, which are extrapolated from a Gaussian smearing of 0.2 eV. Each energy had a search for lower electronic states. rev-vdW-DF2's also tested for a magnet, and the other methods have spin only where it found one. Wavenumbers are with the slab held still, so by the reduced mass the stretch of a bond to one of its atoms is too low, by up to about half where that atom is much the lighter. Reactants and products are each at their lowest found, and apart, from runs that aren't among those timed here. Atoms count as bonded within 1.22 times the sum of their covalent radii plus 0.1 Å, and hollows of different stacking aren't told apart.", "search": "The learned potential PET-MAD began 32 scans, and refined the lowest, which it also tried at 24 other places. Another learned potential climbed from 32 copies of the lowest tops. A second search began from a low pose of MoO(acac)* that DFT had relaxed. DFT tried 2 of the lowest paths, and a lower one may exist. Moves between sites and conformers are taken to be faster than the step. One calculator jumped between all these structures, which is the likely cause of any warning on its trajectory's energy.", "known_errors": ["Against 15 barriers of small molecules on Ru, Rh, Ir and NiAl, derived from measurements (three are those of functionals that match molecular beams, one of them RPBE), the mean absolute error was 0.41 eV (46% of the mean size) in rev-vdW-DF2, 0.50 (55%) in r²SCAN+rVV10, 0.35 (39%) in optB88-vdW and 0.16 (18%) in RPBE. On average rev-vdW-DF2 put the 7 from the gas 0.56 eV (77%) too low, the 5 splittings on the surface 0.29 eV (31%) too low and the 3 recombinations 0.28 eV (22%) too high. In rev-vdW-DF2, 29 differences between them of over 0.2 eV (0.87 on average) were 58% off, and 86% had the right sign. So rev-vdW-DF2 missed our pass mark (0.2 eV and 25%, with differences under 50% off and 85% right in sign). RPBE met it. Trends between faces are barely tested. No measured case had a halogen, a precursor or a large ligand, or was on Mo or a silicide.", "In all 26 whole reactions that were checked against tabulated enthalpies (of metal halides, carbonyls and RuO₄), all four methods put the way from the gaseous precursor to the film too far uphill, by a mean 1.6 to 1.9 eV a molecule (47% to 57% of the mean size). Their spread doesn't show this error, and how it's shared among the steps is unknown.", "A random 162 steps were searched again on PET-MAD alone, about three times as hard and from another seed. In rev-vdW-DF2 its top was over 0.1 eV lower (about 14% of a typical barrier) in 24, and that much higher in 11. Only 10 of the lower ones were converged saddles that lead to the products, and those were at most 0.5 eV lower.", "As a test of the program alone, VASP made r²SCAN+rVV10 single points on the same structures for 1099 steps of smaller fragments without spin. Its barriers differed from our DFT code's by a mean 0.004 eV (0.6% of their mean size), and by at most 0.03."], "outcome": "The top is a saddle that was converged on DFT's forces, with a negative curvature along its mode. DFT relaxations from its two sides gave the structures before and after it. Those could stop at 0.05 eV/Å, so either may be a shelf and no true minimum.", "top_above_the_reactants_eV": {"rev-vdW-DF2": 0.98, "r²SCAN+rVV10": 1.04, "optB88-vdW": 0.91, "RPBE": 1.09, "range": "0.18 eV, 18% of their mean size (0.13 eV without RPBE)"}, "reaction_energy_eV": {"rev-vdW-DF2": 0.57, "r²SCAN+rVV10": 0.58, "optB88-vdW": 0.51, "RPBE": 0.62, "range": "0.11 eV, 19% of their mean size (0.07 eV without RPBE)", "signs": "agree"}, "rates": {"about": "By transition-state theory, at kT/h over the highest in free energy of the top and the two sides, with no tunnelling, diffusion or count of equivalent paths. Where two fragments meet, a constant is per site, and is to be multiplied by both coverages. The adsorbate's atoms vibrate harmonically on a rigid slab, with imaginary modes and those under 50 cm⁻¹ raised to that, which understates the entropy of what is loosely bound.", "°C": [200, 300, 400], "forward": {"rev-vdW-DF2_zero_point_change_to_the_top_eV": -0.02, "rev-vdW-DF2_prefactor_over_the_top_at_300_°C_per_s": "4.9e+12", "log10_rate_constant_per_s": {"rev-vdW-DF2": [2.5, 4.3, 5.6], "r²SCAN+rVV10": [1.8, 3.7, 5.1], "optB88-vdW": [3.1, 4.8, 6.0], "RPBE": [1.2, 3.3, 4.7], "range": [1.9, 1.5, 1.3], "range_without_RPBE": [1.3, 1.1, 0.9]}}, "backward": {"rev-vdW-DF2_zero_point_change_to_the_top_eV": -0.01, "rev-vdW-DF2_prefactor_over_the_top_at_300_°C_per_s": "2.0e+12", "log10_rate_constant_per_s": {"rev-vdW-DF2": [8.1, 8.9, 9.4], "r²SCAN+rVV10": [7.6, 8.4, 9.0], "optB88-vdW": [8.1, 8.9, 9.4], "RPBE": [7.4, 8.3, 8.9], "range": [0.7, 0.6, 0.5], "range_without_RPBE": [0.5, 0.5, 0.4]}}}, "in_rev-vdW-DF2": {"apart": {"MoO(acac)*": "Mo to 4 Mo; C to 1 Mo (×2); O to 3 Mo (×2); C to 2 Mo", "MoO*": "Mo to 4 Mo; O to 3 Mo", "acac*": "C to 1 Mo (×2); O to 2 Mo (×2); C to 2 Mo"}, "along_the_path": {"before": {"eV_against_the_top_on_the_structures_mesh": -0.34, "parting_Mo1–O7_Å": 2.23, "bonded": "Mo to 5 Mo; C to 1 Mo (×2); O to 2 Mo (×2); C to 2 Mo; O to 3 Mo"}, "top": {"eV_against_the_top_on_the_structures_mesh": 0.0, "parting_Mo1–O7_Å": 2.86, "bonded": "Mo to 4 Mo; C to 1 Mo (×2); O to 2 Mo (×3); C to 2 Mo"}, "after": {"eV_against_the_top_on_the_structures_mesh": -0.2, "parting_Mo1–O7_Å": 3.73, "bonded": "Mo to 4 Mo; C to 1 Mo (×2); O to 2 Mo (×3); C to 2 Mo"}}, "at_the_top": {"bonds_to_the_slab_Å": {"Mo1–Mo(s)": [2.38, 2.41, 3.07, 3.13], "C6–Mo(s)": [2.27], "O7–Mo(s)": [2.1, 2.2], "C8–Mo(s)": [2.45, 2.52], "C10–Mo(s)": [2.23], "O15–Mo(s)": [2.12, 2.17], "O16–Mo(s)": [2.06, 2.16]}, "own_bonds_Å": {"C2–C6": 1.51, "C6–O7": 1.43, "C6–C8": 1.48, "C8–C10": 1.47, "C10–C11": 1.51, "C10–O15": 1.41, "Mo1–O16": 2.02}, "bader_charge_e": -2.41, "bader_charges_e": {"Mo1": 0.42, "C2": 0.03, "C6": 0.23, "O7": -1.09, "C8": -0.25, "C10": 0.3, "C11": 0.04, "O15": -1.08, "O16": -1.1}, "work_function_eV": {"clean": 4.84, "with_it": 4.03}, "d_band_centre_of_the_bonded_atoms_when_clean_eV": -0.21, "largest_move_of_a_slab_atom_Å": 0.18, "wavenumbers_cm-1": "61i 94 108 130 131 145 193 217 220 234 239 250 268 284 358 383 404 406 445 465 505 543 628 741 770 850 901 971 997 1012 1039 1109 1157 1199 1341 1347 1348 1405 1416 1426 1427 2890 2896 2944 2971 3014 3019 3029", "structure_Å": "Mo1 0.00 0.00 1.86; C2 0.19 4.33 3.24; H3 0.36 5.41 3.39; H4 -0.22 3.90 4.17; H5 1.16 3.86 3.02; C6 -0.77 4.11 2.09; O7 -0.90 2.71 1.77; C8 -2.03 4.88 2.12; H9 -1.94 5.81 2.70; C10 -3.42 4.41 2.09; C11 -4.37 4.89 3.15; H12 -4.25 5.97 3.33; H13 -5.42 4.70 2.85; H14 -4.19 4.35 4.10; O15 -3.64 3.07 1.71; O16 0.80 -1.82 1.56; Mo(s) -0.52 -2.48 0.13; Mo(s) -1.51 0.04 -0.01; Mo(s) 0.38 2.57 0.12; Mo(s) 1.42 0.23 -0.03; Mo(s) -0.55 5.22 0.12; Mo(s) -2.35 2.53 0.12; Mo(s) -3.27 5.31 0.06; Mo(s) -5.05 2.72 0.10; Mo(s) 2.25 -2.44 0.07"}}, "run_times": ["a search for a fragment's poses with the learned potential PET-MAD (80 atoms): 626 s on 16 vCPUs (AMD EPYC).", "a search for a step's saddles with the learned potential PET-MAD, 2 runs (80 atoms): 1,772 to 3,160 s each on 16 vCPUs (AMD EPYC).", "rev-vdW-DF2 search for a saddle and its ends in our DFT code, with the learned potential PET-MAD choosing the steps, 2 runs (80 atoms): 2,363 to 5,182 s each on 16 vCPUs (AMD EPYC).", "rev-vdW-DF2 relaxation of a slab in our DFT code (64 atoms): 29 s on 16 vCPUs (AMD EPYC).", "rev-vdW-DF2 single point on a slab in our DFT code, with a search for lower electronic states, 3 runs (64 to 80 atoms): 20 to 440 s each on 16 vCPUs (AMD EPYC).", "r²SCAN+rVV10 single point on a slab in our DFT code, with a search for lower electronic states, 2 runs (64 to 80 atoms): 166 to 239 s each on 16 vCPUs (AMD EPYC).", "optB88-vdW single point on a slab in our DFT code, with a search for lower electronic states, 2 runs (64 to 80 atoms): 41 to 84 s each on 16 vCPUs (AMD EPYC).", "RPBE single point on a slab in our DFT code, with a search for lower electronic states, 2 runs (64 to 80 atoms): 44 to 45 s each on 16 vCPUs (AMD EPYC).", "searches for saddles and their ends with a learned potential, and not DFT (80 atoms): 35 s on one shared H100.", "rev-vdW-DF2 force constants of an adsorbate by finite differences in our DFT code, 3 runs (80 atoms): 669 to 827 s each on 16 vCPUs (AMD EPYC)."]}